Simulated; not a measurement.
{"formula": "CrPd2Pt", "space_group": "P4/mmm", "property": "Bader charges", "method": {"name": "r²SCAN, with Bader's analysis of the density", "program": "our DFT code", "known_error": "In our tests on over 100 crystals, our DFT code's and VASP's mean charges of an element differed by 0.01 e in the median, and by about 0.3 e at most, in perchlorates, where our DFT code's match a calculation with all the electrons."}, "notes": ["A Bader charge is not an oxidation state: in a salt it's usually smaller, and in an alloy it also counts how the atoms share the space.", "Our own script averages the atoms' charges, and gives any maximum of the density on a bond between two like atoms of a non-metal or metalloid to those atoms.", "Electrons between the atoms, as in an electride, count as an atom's unless the density has a maximum there.", "The values leave out spin–orbit coupling.", "The remaining notes are on the crystal's structure and ground state.", "r²SCAN puts the magnetic metals Cr, Fe and Co too low in energy beside many of their compounds, so one that has been made can seem unstable, most of all where that element is among its competing phases.", "r²SCAN can give a metal moments that are too large, or that the real one lacks, and can choose the wrong order."], "values": {"mean_charges_e": {"Cr": 1.09, "Pd": -0.23, "Pt": -0.63}, "mean_basin_volumes_Å3": {"Cr": 10.2, "Pd": 15.4, "Pt": 18.2}}, "structure": {"cell": {"a": 3.898, "c": 3.894}, "sites": [["Cr", "1a", 0, 0, 0], ["Pd", "2e", 0, 0.5, 0.5], ["Pt", "1c", 0.5, 0.5, 0]], "relaxed_in": "r²SCAN", "starting_structure": "a calculated one from the Alexandria database"}, "ground_state": {"method": "r²SCAN", "program": "our DFT code", "energy_above_hull_meV_per_atom": 12, "magnetic_order": "antiferromagnetic"}, "run_times": {"this_property": ["Our DFT code, r²SCAN single point with Bader charges (8 atoms, 9×9×9 k-mesh, spin-polarised): 55 s on 4 vCPUs (AMD EPYC)."]}}